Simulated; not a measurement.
{"formula": "SrSi7P10", "space_group": "P1", "property": "band gap", "method": {"name": "HSE06, without phonons or spin–orbit coupling, but for the values that name the coupling", "program": "dft", "known_error": "In our tests on 150 semiconductors to which it gave 1 to 4 eV, HSE06 missed the measured gap by 0.3 eV on average, and was up to about 1 eV too narrow in ionic ones."}, "notes": ["Coordinates of k are in the reciprocal axes of the conventional cell."], "values": {"band_gap_eV": 1.36, "gap_type": "indirect", "valence_top_at": "zone-boundary point k = (0.5, −0.5, 0.5)", "conduction_bottom_at": "zone-boundary point k = (0, 0, 0.5)", "least_direct_gap_eV": 1.48, "least_direct_gap_at": "zone-boundary point k = (0.5, −0.5, 0.5)", "band_gap_with_spin_orbit_eV": 1.36}, "structure": {"cell": {"a": 6.183, "b": 8.098, "c": 8.192, "alpha": 106.78, "beta": 99.14, "gamma": 105.19}, "sites": [["Sr", "1a", -0.0001, 0.0031, 0.0009], ["Si", "1a", 0.0431, 0.8233, 0.4479], ["Si", "1a", 0.2344, 0.5838, 0.0866], ["Si", "1a", 0.4195, 0.2964, 0.7403], ["Si", "1a", 0.4875, 0.6387, 0.5226], ["Si", "1a", 0.5704, 0.0096, 0.363], ["Si", "1a", 0.6661, 0.3803, 0.1713], ["Si", "1a", 0.9499, 0.4619, 0.6195], ["P", "1a", 0.1026, 0.3516, 0.8182], ["P", "1a", 0.2133, 0.7253, 0.6467], ["P", "1a", 0.2797, 0.0918, 0.4565], ["P", "1a", 0.3507, 0.4271, 0.2509], ["P", "1a", 0.4433, 0.8461, 0.0811], ["P", "1a", 0.5449, 0.1609, 0.9138], ["P", "1a", 0.672, 0.5546, 0.7284], ["P", "1a", 0.758, 0.9048, 0.5586], ["P", "1a", 0.8392, 0.2518, 0.3473], ["P", "1a", 0.916, 0.6388, 0.1642]], "relaxed_in": "r²SCAN", "starting_structure": "a calculated one from the Open Quantum Materials Database"}, "ground_state": {"method": "r²SCAN", "program": "dft", "energy_above_hull_meV_per_atom": 0, "band_gap_eV": 1.0, "magnetic_order": "none"}, "notes_on_the_results": {"notes": ["Spin–orbit coupling doesn't change the gap in r²SCAN on this structure, and so is taken not to change HSE06's."]}, "run_times": {"this_property": ["HSE06 single point with band energies (18 atoms, 45 k-points, bands at 5 k-points): 3.5 min on 32 vCPUs (Intel Xeon).", "r²SCAN+SOC single point with band energies (18 atoms, 36 k-points, with a search for the band edges): 14 min on 16 vCPUs (AMD EPYC).", "Together these used 5.7 vCPU-hours.", "Of these, the runs added for a study of the band edges with spin–orbit coupling used 3.8 vCPU-hours."]}}